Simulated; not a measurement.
{"formula": "Cu(CO)(HSO4)", "space_group": "P2_1/c", "property": "spin–orbit splittings at the band edges", "method": {"name": "r²SCAN with spin–orbit coupling", "program": "dft", "known_error": "In our tests on 11 semiconductors with no atom heavier than tellurium, r²SCAN's split-off energies were typically 5% under the measured ones (in Carrier and Wei, arXiv:cond-mat/0403409), while its gaps are usually too narrow, and its spin splittings have had only one test against measurement (Sakano et al., arXiv:1205.3005)."}, "notes": ["The bands, and so the gap, were made self-consistent with spin–orbit coupling, with no atom moved.", "The crystal has an inversion, which with time reversal keeps every level twofold, so no band's spins are split.", "Coordinates of k are in the reciprocal axes of the conventional cell.", "The remaining notes are on the crystal's structure and ground state.", "r²SCAN binds monovalent Cu in oxides too weakly against divalent Cu and the metal, by about 0.1 eV for each Cu atom in our test against measurement. So it makes Cu₂O unstable against CuO and Cu, though the real one is stable.", "r²SCAN+rVV10 puts Cu's and Ag's filled d levels too high, so such a compound's gap is typically 0.8 to 1.5 eV too narrow, and can close."], "values": {"r²SCAN_gap_without_the_coupling_eV": 3.65, "r²SCAN_gap_with_the_coupling_eV": 3.63, "valence_top_at": "zone-boundary point k = (0.5, 0.5, −0.5)", "conduction_bottom_at": "zone-boundary point k = (0.5, 0, 0)", "valence_spin_splitting_meV": 0, "valence_spin_splitting_coefficient_α_eV_Å": 0, "conduction_spin_splitting_meV": 0, "conduction_spin_splitting_coefficient_α_eV_Å": 0}, "structure": {"cell": {"a": 8.06, "b": 4.781, "c": 11.845, "beta": 96.59}, "sites": [["Cu", "4e", 0.2489, 0.2447, 0.4588], ["H", "4e", 0.3898, 0.6425, 0.2937], ["C", "4e", 0.084, 0.0642, 0.3803], ["S", "4e", 0.3794, 0.747, 0.1184], ["O", "4e", 0.0175, 0.0722, 0.6659], ["O", "4e", 0.2482, 0.608, 0.5464], ["O", "4e", 0.3278, 0.7216, 0.7403], ["O", "4e", 0.3889, 0.0507, 0.5929], ["O", "4e", 0.4553, 0.1186, 0.88]], "relaxed_in": "r²SCAN+rVV10", "starting_structure": "a calculated one from the Open Quantum Materials Database"}, "ground_state": {"method": "r²SCAN+rVV10", "program": "dft", "energy_above_hull_meV_per_atom": 146, "magnetic_order": "none"}, "notes_on_the_results": {"notes": ["Without the coupling, neither edge is a threefold level that lies clear of the other bands, so no split-off energy is given."]}, "run_times": {"this_property": ["r²SCAN single point, 2 runs (36 atoms): 19 s (24 k-points) and 33 s (96 k-points) on 4 vCPUs (Intel Xeon).", "r²SCAN single point with band energies, 3 runs (36 atoms, 24 k-points): from 16 s (bands at 8 k-points) to 62 s (bands at 72 k-points) on 4 vCPUs (Intel Xeon 6975P-C), summing to 1.7 min.", "r²SCAN+SOC single point with band energies (36 atoms, 24 k-points, with a search for the band edges over many further k-points): 25 s on 16 vCPUs (AMD EPYC).", "Together these used 17 vCPU-minutes."]}}